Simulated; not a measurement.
{"formula": "HfTaCu2Si4", "space_group": "P4mm", "property": "optical response and colour of a metal", "method": {"name": "r²SCAN", "program": "dft", "known_error": "In our tests on 21 metals, its reflectance near 633 nm missed the measured one by 4 percentage points in the median, but by 19 to 28 in copper, TiN and AuAl₂, and in an earlier test by 38 in VN."}, "notes": ["The spectrum is that of independent particles, without local fields or spin–orbit coupling. The free electrons' damping isn't calculated, but taken as 0.1 eV. The transitions between bands are smeared by 0.1 eV, and their lifetimes, which would smooth peaks and dips, are left out.", "A reflectance is a flat surface's at normal incidence, and the colour is that of its mirror reflection in daylight. They and ε are means over polarisations. The film is free-standing and has that mean ε, and the sunlight is AM1.5G. The sphere is far smaller than the wavelength, and a value for a range is a mean over photon energy.", "r²SCAN puts the filled d bands of Cu too high, so any transitions from them begin too low, in a true metal by some tenths of an eV.", "The lowest plasmon is taken as the first energy at which ε₁ rises through zero with an ε₂ under 2, or under 5 if that zero is sharp. The strongest peak of energy loss can lie far higher. Over 8 eV ε₁ often grazes zero, so the plasmon can be many eV wide, and another zero could have counted. Its energy hasn't been tested against measurement."], "structure": {"cell": {"a": 3.609, "c": 8.866}, "sites": [["Hf", "1a", 0, 0, 0], ["Ta", "1b", 0.5, 0.5, 0.4609], ["Cu", "2c", 0.5, 0, 0.7273], ["Si", "1a", 0, 0, 0.5503], ["Si", "1b", 0.5, 0.5, 0.9045], ["Si", "2c", 0.5, 0, 0.2369]], "relaxed_in": "r²SCAN", "starting_structure": "a calculated one from the Open Quantum Materials Database"}, "values": {"unscreened_plasma_energy_of_free_electrons_eV": 3.3, "least_unscreened_plasma_energy_over_polarisations_eV": 1.72, "polarisation_of_plasmon_and_onset": "across c", "lowest_plasmon_eV": 19.29, "interband_onset_eV": null, "reflectance_percent": {"450 nm": 50, "550 nm": 54, "633 nm": 60, "650 nm": 60}, "permittivity_at_633_nm": {"ε1": 4.0, "ε2": 33}, "interband_ε2": {"0.5 eV": 21, "0.75 eV": 23, "1 eV": 35, "1.25 eV": 26, "1.5 eV": 26, "2 eV": 31, "3 eV": 19, "5 eV": 14}, "colour_CIELAB": {"L*": 79, "a*": 3, "b*": 4, "C*": 5}, "sunlight_absorbed_by_an_opaque_piece_percent": 45, "daylight_through_a_10_nm_film_percent": 18, "width_of_hyperbolic_range_eV": 0.09, "absorption_of_a_small_sphere_in_water_um2_per_um3": {"400 to 700 nm": 11, "700 to 1350 nm": 3.3}, "mean_interband_ε2_from_800_to_2500_nm": 27}, "ground_state": {"method": "r²SCAN", "program": "dft", "energy_above_hull_meV_per_atom": 9, "magnetic_order": "none"}, "notes_on_the_results": {"notes": ["The free electrons' plasma energy is 3.30 eV (3.9 across c and 1.7 along c). The plasmon is given for light polarised across c, where the crystal conducts best. That polarisation's ε₁ first rises through zero at 0.63 eV, but with an ε₂ of 22 that is too damped to count as a plasmon. The lowest zero that is sharp, or has little loss, is the plasmon at 19.29 eV.", "Up to 8 eV, the mean ε₂ of the transitions between bands has local peaks of 35 at 1.0 eV and 35 at 1.8 eV. For light polarised across c, the ε₂ of the transitions between bands is already over 1 at 0.3 eV, the lowest energy that is looked at, so no onset is given. A clear window, in which it stays under 1 just above the plasmon, is looked for only where the plasmon lies under 5 eV.", "The absorption of a small sphere of it in water has no strong, clear peak between 0.5 and 5 eV, but rises to 38 μm² per μm³ by 5 eV. The sphere's plasmon needs ε₁ near −3.5 and a small ε₂.", "From 0.35 eV to 0.44 eV the crystal is hyperbolic: ε₁ is negative for one polarisation and positive for another, and in both larger in size than ε₂. The loss matters least at 0.40 eV, where ε is −48 + 40i across c and 35 + 30i along c. Its lower end is set by the positive ε₁, and just beyond it ε is 30 + 32i along c. Its upper end is set by the negative ε₁, and just beyond it ε is −32 + 33i across c."]}, "run_times": {"this_property": ["r²SCAN single point with independent-particle optics (8 atoms, 576 k-points, 93 bands, k·p interpolation between the k-points): 47 s on 4 vCPUs (AMD EPYC)."]}}